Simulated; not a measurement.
{"formula": "Ra2MnNpO6", "space_group": "Fm-3m", "property": "effective masses", "method": {"name": "r²SCAN+U without spin–orbit coupling or phonons, as the bare bands' conductivity masses, averaged over each edge's carriers at 300 K", "program": "The DFT code and BoltzTraP2 26.3.1"}, "notes": ["The distance to the next band is the least at one k-point, among the states within 0.1 eV of the edge.", "A density-of-states mass is that of one band with both spins which would hold as many carriers.", "The moments are held in their order, which a real crystal may have lost at 300 K. Another order, even of nearly the same energy, can halve or double a heavy mass.", "These masses can depend strongly on the U, and with the same U two codes differed by a quarter in one of our tests. Real carriers in such a crystal may hop as small polarons, which are left out.", "In reality an actinide's 5f bands are much changed by spin–orbit coupling and by correlation, which are left out, so the figures for any edge that is made of them are only a rough guide.", "The remaining notes are on the crystal's structure and ground state.", "Nearly all the compounds of Ra from which the hull is built are copies of like elements' compounds, so a missing competing phase is likelier than usual.", "A partly filled 5f shell has several states in r²SCAN, and a calculation can end in one that is up to 0.1 eV per atom above the lowest, with another gap and another ranking of the magnetic orders.", "The ground state's moments on neptunium are the spins alone, without the orbital moments that spin–orbit coupling brings. The real moments on neptunium, and their order, may be quite different, or they may vanish.", "r²SCAN puts the filled 5f levels of neptunium too high and the empty ones too low, so the real gap may be much wider than r²SCAN's, as it was by 1.5 to 2 eV in our tests of three dioxides.", "With spin–orbit coupling a gap in r²SCAN+U is usually too narrow, so it needn't be nearer the real one than the gap without.", "r²SCAN+U can choose the wrong magnetic order, or give one to a crystal that really has none."], "caution": "Some of these results are doubtful; see the notes after them.", "structure": {"cell": {"a": 8.531}, "sites": [["Ra", "8c", 0.25, 0.25, 0.25], ["Mn", "4a", 0, 0, 0], ["Np", "4b", 0.5, 0.5, 0.5], ["O", "24e", 0.2556, 0, 0]], "relaxed_in": "r²SCAN+U (U = 1.7 eV on Mn)", "starting_structure": "a guess, made by putting other elements into another crystal's structure, with its cell estimated from like compounds, by learned potentials and a fit to DFT's volumes"}, "values": {"electron_mass_mₑ": 6.2, "electron_density_of_states_mass_mₑ": 6.7, "effective_density_of_conduction_states_at_300_K_per_cm3": 4.3e+20, "conduction_bottom_at": "L", "distance_to_the_next_conduction_band_of_its_spin_eV": 0.0, "distance_to_the_conduction_bottom_of_the_other_spin_eV": 0.19, "hole_mass_mₑ": 6.2, "hole_density_of_states_mass_mₑ": 15, "effective_density_of_valence_states_at_300_K_per_cm3": 1.5e+21, "valence_top_at": "L", "distance_to_the_next_valence_band_of_its_spin_eV": 0.0, "distance_to_the_valence_top_of_the_other_spin_eV": 1.12}, "ground_state": {"method": "r²SCAN+U", "program": "dft", "energy_above_hull_meV_per_atom": 0, "magnetic_order": "ferromagnetic"}, "notes_on_the_results": {"notes": ["Two bands of one spin meet at the valence top, to within 5 meV.", "HSE06 puts the valence top at X, so the holes' masses may differ from these."], "on_the_method": {"known_error": "We have no test on magnets or on bands as narrow as its electrons' and holes', whose masses depend strongly on the functional and the U, and whose real carriers often hop as small polarons."}}, "run_times": {"this_property": ["r²SCAN+U single point with band energies, 2 runs (10 atoms, 6×6×6 k-mesh, spin-polarised): 35 s (bands at 20 k-points) and 40 s (bands at 6 k-points) on 4 vCPUs (Intel Xeon).", "r²SCAN+U single point with band energies, 4 runs (10 atoms, 6×6×6 k-mesh, spin-polarised): from 15 s (bands at 218 k-points) to 50 s (bands at 320 k-points) on 16 vCPUs, summing to 2.2 min.", "BoltzTraP2, band interpolation and Boltzmann transport (10 atoms, 11 bands, 328 irreducible k-points): 13 s on 4 vCPUs (AMD EPYC).", "Together these used 42 vCPU-minutes."]}}